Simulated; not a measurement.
{"formula": "Sc2Mo2Ge2C", "space_group": "C2/m", "property": "electric field gradients and quadrupole couplings", "method": {"name": "r²SCAN", "program": "dft", "known_error": "In our tests on 74 crystals, 83 quadrupole couplings of various elements lay typically 10% from the measured ones, and within 25% four times in five, though small ones can be far off."}, "notes": ["The gradients are for atoms at rest. Vzz is the tensor's principal value of largest size. A coupling is the size of eQVzz/h, for the isotope's tabulated quadrupole moment Q (Stone, IAEA, INDC(NDS)-0833, 2021)."], "caution": "Some of these results are doubtful; see the notes after them.", "values": {"sites": {"Sc": {"Vzz_1e21_V_per_m2": 1.78, "asymmetry": 0.53, "Vzz_axis": "along a", "isotope": "45Sc", "quadrupole_coupling_size_MHz": 9.46, "highest_NQR_line_MHz": 1.97}, "Mo": {"Vzz_1e21_V_per_m2": -12.4, "asymmetry": 0.14, "isotope": "95Mo", "quadrupole_coupling_size_MHz": 6.62, "highest_NQR_line_MHz": 1.98}, "Ge": {"Vzz_1e21_V_per_m2": 9.24, "asymmetry": 0.37, "isotope": "73Ge", "quadrupole_coupling_size_MHz": 43.8, "highest_NQR_line_MHz": 7.22}, "C": {"Vzz_1e21_V_per_m2": -3.02, "asymmetry": 0.36}}}, "structure": {"cell": {"a": 11.059, "b": 3.611, "c": 6.908, "beta": 123.3}, "sites": [["Sc", "4i", 0.437, 0, 0.7246], ["Mo", "4i", 0.2024, 0, 0.0833], ["Ge", "4i", 0.1353, 0, 0.6419], ["C", "2a", 0, 0, 0]], "relaxed_in": "r²SCAN", "starting_structure": "a calculated one from the Alexandria database"}, "ground_state": {"method": "r²SCAN", "program": "dft", "energy_above_hull_meV_per_atom": 63, "magnetic_order": "none"}, "notes_on_the_results": {"notes": ["At Mo, Ge and C, a coarser mesh of k-points may change the gradient by up to a quarter, or by 0.04 × 10²¹ V/m² where it is small."]}, "run_times": {"this_property": ["r²SCAN single point with electric field gradients, 2 runs (7 atoms): 17 s (1,701 k-points) and 29 s (3,600 k-points) on 16 vCPUs (Intel Xeon)."]}}